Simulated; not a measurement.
{"material": "HfAl₃ on GaP(001)", "family": "metallic compounds on III–V and II–VI semiconductors", "design": {"semiconductor": "GaP", "face": "(001)", "contact": "HfAl3"}, "name": "HfAl₃ on GaP(001)", "semiconductor": "GaP", "semiconductor_face": "(001)", "contact": "HfAl3", "contact_structure": "D0₂₃", "contact_space_group": "I4/mmm", "spin": "none, so any magnetic order is left out", "terminating_element": null, "segregated_element": null, "method": "Periodic cells of alternating semiconductor and contact, each with two interfaces and its own orientation of the contact, which takes the strain. The learned potential PET-MAD chose each cell's endings and arrangement. Our DFT code then relaxed all but the semiconductor's middle in r²SCAN (PAW, 480 eV). A barrier joins r²SCAN's Fermi level to the bulk's HSE06 band edges through the electrostatic potential in that middle, with spin–orbit coupling in the valence edge. It and the interface energy are means of the cell's two interfaces. The interface energy is against the bulk semiconductor and the strained contact, whose strain energy is the learned potential's, at the chemical potentials given, which are in the middle of any range that is left free, and against the pure element for any added atoms. That with no reservoir has each cell at the potentials that favour it least, of those that the two crystals allow. A relaxation has settled once its forces are under 0.12 eV/Å and the next step promises under 0.03 eV, or once they are under 0.35 eV/Å and two steps have gained under 0.03 eV.", "check_against_measurements": {"summary": "This method failed its comparison with measurements on such contacts. Against 47 published barriers of cleanly laid contacts on III–V crystals, nearly all pure metals and two on an antimony-covered face, it was 0.30 eV off (root mean square), and 0.19 eV too low on average. The difference between two contacts on one crystal was 0.22 eV off, which is worse than the 0.17 eV of predicting none, though the difference between two semiconductors under one metal did beat that. These compounds, the ordered alloys and interface energies are unchecked. So these values are this method's, and aren't known to be a real contact's.", "properties": {}}, "notes": ["with one cell, the barrier is that of the arrangement found, and another search could give a different one", "every interface is clean and at 0 K; the search lets the outer 3 to 4 Å of each crystal mix, which for a reactive metal can take up most or all of the contact, as that may be only 11 Å thick", "the search is short and can miss the lowest arrangement, and the barriers have no image lowering or band bending", "the k-mesh is shifted to leave out the zone's centre, so states at a band's very edge aren't sampled; a negative barrier means that the Fermi level lies in the band, and its size is rough", "VASP supplied the band edges' small steps from the k-mesh to the true extrema, and the spin–orbit shift"], "caution": "Some of these results are doubtful; see the notes after them.", "electron_barrier_eV": 1.1, "hole_barrier_eV": 1.14, "hse06_band_gap_eV": 2.23, "interface_energy_J_per_m2": 0.82, "interface_energy_with_no_reservoir_J_per_m2": 1.1, "values_are": "means over the cells", "cells_without_a_result": 0, "barrier_standard_error_eV": 0.46, "barrier_standard_error_is": "from the difference between a cell's two interfaces", "chemical_potentials_against_the_elements_eV": {"Ga": -0.53, "P": -0.53, "Hf": -0.88, "Al": -0.29}, "cells": [{"contact_face": "(001)", "contact_strains_percent": [-3.0, -3.1], "area_angstrom2": 59.4, "formula": "Al48Ga32Hf16P36", "electron_barrier_eV": 1.1, "hole_barrier_eV": 1.14, "interface_energy_J_per_m2": 0.82, "rough_electron_barriers_at_the_semiconductors_upper_and_lower_faces_from_the_field_in_its_middle_eV": [1.56, 0.63], "k_mesh": [4, 4, 1], "largest_force_eV_per_angstrom": 0.064, "relaxation_settled": true, "thickest_mixed_layer_angstrom": 0.0, "contact_atoms": 64, "contact_atoms_over_3.6_angstrom_from_the_semiconductors": 48, "structure_from_the_learned_potential": {"lattice_angstrom": [[7.707, 0.0, 0.0], [0.0, 7.707, 0.0], [-0.019, -1.931, 40.718]], "species": ["Al", "Al", "Al", "Al", "Hf", "Hf", "Hf", "Hf", "Al", "Al", "Al", "Al", "Al", "Al", "Al", "Al", "P", "P", "P", "P", "Ga", "Ga", "Ga", "Ga", "P", "P", "P", "P", "Ga", "Ga", "Ga", "Ga", "P", "P", "P", "P", "Ga", "Ga", "Ga", "Ga", "P", "P", "P", "P", "Ga", "Ga", "Ga", "Ga", "P", "P", "P", "P", "Ga", "Ga", "Ga", "Ga", "P", "P", "P", "P", "Ga", "Ga", "Ga", "Ga", "P", "P", "P", "P", "Ga", "Ga", "Ga", "Ga", "P", "P", "P", "P", "Ga", "Ga", "Ga", "Ga", "P", "P", "P", "P", "Hf", "Hf", "Hf", "Hf", "Al", "Al", "Al", "Al", "Al", "Al", "Al", "Al", "Al", "Al", "Al", "Al", "Al", "Al", "Al", "Al", "Hf", "Hf", "Hf", "Hf", "Al", "Al", "Al", "Al", "Al", "Al", "Al", "Al", "Hf", "Hf", "Hf", "Hf", "Al", "Al", "Al", "Al", "Al", "Al", "Al", "Al", "Al", "Al", "Al", "Al"], "cartesian_positions_angstrom": [[3.868, 5.78, -14.238], [0.014, 5.78, -14.238], [3.868, 1.926, -14.238], [0.014, 1.926, -14.238], [5.796, 7.707, -14.023], [1.942, 3.854, -14.024], [5.796, 3.854, -14.024], [1.943, 7.707, -14.023], [5.792, 5.778, -12.085], [1.939, 1.925, -12.085], [5.792, 1.925, -12.085], [1.939, 5.778, -12.085], [3.868, 7.705, -11.907], [0.014, 3.851, -11.907], [0.014, 7.705, -11.907], [3.868, 3.851, -11.907], [3.856, 5.776, -10.323], [0.002, 5.776, -10.323], [3.856, 1.924, -10.323], [0.002, 1.923, -10.323], [5.781, 5.78, -8.824], [1.927, 5.779, -8.824], [5.781, 1.924, -8.824], [1.927, 1.924, -8.824], [5.782, -0.002, -7.491], [1.927, 3.851, -7.494], [1.927, -0.002, -7.491], [5.782, 3.852, -7.494], [3.854, 3.854, -6.11], [3.854, 0.001, -6.109], [0.001, 3.854, -6.109], [0.001, 0.001, -6.109], [3.854, 5.781, -4.769], [3.854, 1.927, -4.769], [0.0, 5.781, -4.769], [0.0, 1.927, -4.769], [5.781, 1.927, -3.406], [5.781, 5.781, -3.406], [1.927, 1.927, -3.406], [1.927, 5.781, -3.406], [5.781, 3.854, -2.044], [5.781, 0.0, -2.044], [1.927, 3.854, -2.044], [1.927, 0.0, -2.044], [0.0, 0.0, -0.681], [0.0, 3.854, -0.681], [3.854, 0.0, -0.681], [3.854, 3.854, -0.681], [0.0, 1.927, 0.681], [0.0, 5.781, 0.681], [3.854, 1.927, 0.681], [3.854, 5.781, 0.681], [1.927, 5.781, 2.044], [1.927, 1.927, 2.044], [5.781, 5.781, 2.044], [5.781, 1.927, 2.044], [1.927, 0.0, 3.406], [1.927, 3.854, 3.406], [5.781, 0.0, 3.406], [5.781, 3.854, 3.406], [3.854, 3.854, 4.769], [3.854, 0.0, 4.769], [7.708, 3.854, 4.769], [7.708, 0.0, 4.769], [3.853, 5.78, 6.13], [3.853, 1.926, 6.13], [7.706, 5.78, 6.13], [7.706, 1.926, 6.13], [1.926, 5.782, 7.499], [5.78, 5.782, 7.499], [5.78, 1.927, 7.499], [1.926, 1.927, 7.499], [1.926, 7.708, 8.86], [5.779, 7.708, 8.86], [5.779, 3.854, 8.858], [1.926, 3.854, 8.858], [3.853, 7.706, 10.226], [-0.0, 7.706, 10.226], [3.853, 3.853, 10.225], [-0.0, 3.853, 10.224], [3.849, 1.926, 11.657], [3.849, 5.78, 11.658], [7.703, 5.78, 11.657], [7.703, 1.926, 11.657], [1.923, 1.921, 13.479], [5.777, 1.922, 13.479], [1.923, 5.775, 13.479], [5.777, 5.775, 13.48], [7.705, 3.847, 13.638], [3.851, 3.847, 13.639], [7.705, 7.701, 13.639], [3.851, 7.701, 13.64], [7.7, 1.922, 15.746], [7.7, 5.776, 15.746], [5.774, 3.848, 15.742], [1.92, 3.848, 15.741], [3.846, 1.922, 15.746], [3.846, 5.776, 15.746], [1.92, 7.702, 15.742], [5.774, 7.702, 15.742], [1.921, 5.776, 17.931], [1.921, 1.922, 17.931], [5.775, 5.776, 17.931], [5.775, 1.922, 17.931], [3.848, 3.849, 17.996], [3.848, 7.703, 17.996], [7.702, 3.849, 17.996], [7.702, 7.703, 17.996], [7.699, 5.775, 20.083], [7.699, 1.921, 20.083], [3.846, 5.775, 20.083], [3.846, 1.921, 20.083], [1.92, 7.702, 20.084], [1.92, 3.848, 20.084], [5.774, 7.702, 20.084], [5.774, 3.848, 20.084], [7.704, 7.703, 22.174], [7.704, 3.849, 22.174], [3.851, 7.703, 22.174], [3.851, 3.849, 22.174], [1.924, 5.775, 22.221], [1.924, 1.921, 22.221], [5.778, 5.775, 22.221], [5.778, 1.921, 22.221], [7.702, 5.775, 24.411], [7.702, 1.921, 24.411], [3.848, 5.775, 24.411], [3.848, 1.921, 24.411], [1.922, 7.703, 24.406], [1.922, 3.85, 24.406], [5.775, 7.703, 24.406], [5.775, 3.85, 24.406]]}, "structure_relaxed_in_r2scan": {"lattice_angstrom": [[7.707, 0.0, 0.0], [0.0, 7.707, 0.0], [-0.019, -1.93, 40.756]], "species": ["Al", "Al", "Al", "Al", "Hf", "Hf", "Hf", "Hf", "Al", "Al", "Al", "Al", "Al", "Al", "Al", "Al", "P", "P", "P", "P", "Ga", "Ga", "Ga", "Ga", "P", "P", "P", "P", "Ga", "Ga", "Ga", "Ga", "P", "P", "P", "P", "Ga", "Ga", "Ga", "Ga", "P", "P", "P", "P", "Ga", "Ga", "Ga", "Ga", "P", "P", "P", "P", "Ga", "Ga", "Ga", "Ga", "P", "P", "P", "P", "Ga", "Ga", "Ga", "Ga", "P", "P", "P", "P", "Ga", "Ga", "Ga", "Ga", "P", "P", "P", "P", "Ga", "Ga", "Ga", "Ga", "P", "P", "P", "P", "Hf", "Hf", "Hf", "Hf", "Al", "Al", "Al", "Al", "Al", "Al", "Al", "Al", "Al", "Al", "Al", "Al", "Al", "Al", "Al", "Al", "Hf", "Hf", "Hf", "Hf", "Al", "Al", "Al", "Al", "Al", "Al", "Al", "Al", "Hf", "Hf", "Hf", "Hf", "Al", "Al", "Al", "Al", "Al", "Al", "Al", "Al", "Al", "Al", "Al", "Al"], "cartesian_positions_angstrom": [[3.866, 5.778, -14.256], [0.012, 5.778, -14.256], [3.866, 1.924, -14.256], [0.012, 1.924, -14.256], [5.793, 7.705, -14.085], [1.939, 3.851, -14.085], [5.793, 3.851, -14.085], [1.939, 7.705, -14.085], [5.791, 5.778, -12.165], [1.938, 1.924, -12.165], [5.791, 1.924, -12.165], [1.938, 5.778, -12.165], [3.864, 7.705, -11.967], [0.011, 3.851, -11.967], [0.011, 7.705, -11.967], [3.864, 3.851, -11.967], [3.859, 5.778, -10.356], [0.005, 5.778, -10.356], [3.859, 1.924, -10.356], [0.005, 1.924, -10.356], [5.785, 5.779, -8.845], [1.931, 5.779, -8.845], [5.785, 1.925, -8.845], [1.931, 1.925, -8.845], [5.781, -0.002, -7.486], [1.928, 3.852, -7.485], [1.928, -0.002, -7.486], [5.781, 3.852, -7.485], [3.854, 3.854, -6.123], [3.854, -0.0, -6.123], [0.001, 3.854, -6.123], [0.001, -0.0, -6.123], [3.854, 5.781, -4.769], [3.854, 1.927, -4.769], [0.0, 5.781, -4.769], [0.0, 1.927, -4.769], [5.781, 1.927, -3.406], [5.781, 5.781, -3.406], [1.927, 1.927, -3.406], [1.927, 5.781, -3.406], [5.781, 3.854, -2.044], [5.781, 0.0, -2.044], [1.927, 3.854, -2.044], [1.927, 0.0, -2.044], [0.0, 0.0, -0.681], [0.0, 3.854, -0.681], [3.854, 0.0, -0.681], [3.854, 3.854, -0.681], [0.0, 1.927, 0.681], [0.0, 5.781, 0.681], [3.854, 1.927, 0.681], [3.854, 5.781, 0.681], [1.927, 5.781, 2.044], [1.927, 1.927, 2.044], [5.781, 5.781, 2.044], [5.781, 1.927, 2.044], [1.927, 0.0, 3.406], [1.927, 3.854, 3.406], [5.781, 0.0, 3.406], [5.781, 3.854, 3.406], [3.854, 3.854, 4.769], [3.854, 0.0, 4.769], [7.708, 3.854, 4.769], [7.708, 0.0, 4.769], [3.853, 5.781, 6.133], [3.853, 1.927, 6.133], [7.707, 5.781, 6.133], [7.707, 1.927, 6.133], [1.926, 5.78, 7.511], [5.78, 5.78, 7.511], [5.78, 1.927, 7.511], [1.926, 1.927, 7.511], [1.925, 7.707, 8.872], [5.779, 7.707, 8.872], [5.779, 3.853, 8.872], [1.925, 3.853, 8.872], [3.852, 7.706, 10.243], [-0.002, 7.706, 10.243], [3.852, 3.852, 10.243], [-0.002, 3.852, 10.243], [3.849, 1.926, 11.658], [3.849, 5.779, 11.658], [7.703, 5.779, 11.658], [7.703, 1.926, 11.658], [1.922, 1.92, 13.444], [5.776, 1.921, 13.444], [1.922, 5.774, 13.444], [5.776, 5.774, 13.444], [7.703, 3.847, 13.66], [3.849, 3.847, 13.66], [7.703, 7.701, 13.66], [3.849, 7.701, 13.66], [7.702, 1.921, 15.721], [7.702, 5.775, 15.721], [5.775, 3.848, 15.756], [1.921, 3.848, 15.756], [3.848, 1.921, 15.721], [3.848, 5.775, 15.721], [1.921, 7.702, 15.756], [5.775, 7.702, 15.756], [1.921, 5.775, 17.902], [1.921, 1.921, 17.902], [5.775, 5.775, 17.902], [5.775, 1.921, 17.902], [3.848, 3.848, 17.979], [3.848, 7.702, 17.979], [7.702, 3.848, 17.979], [7.702, 7.702, 17.979], [7.701, 5.775, 20.072], [7.701, 1.921, 20.072], [3.848, 5.775, 20.072], [3.848, 1.921, 20.072], [1.921, 7.702, 20.07], [1.921, 3.848, 20.07], [5.775, 7.702, 20.07], [5.775, 3.848, 20.07], [7.702, 7.702, 22.153], [7.702, 3.848, 22.154], [3.848, 7.702, 22.153], [3.848, 3.848, 22.153], [1.921, 5.775, 22.247], [1.921, 1.921, 22.247], [5.775, 5.775, 22.247], [5.775, 1.921, 22.247], [7.702, 5.775, 24.405], [7.702, 1.921, 24.405], [3.848, 5.775, 24.405], [3.848, 1.921, 24.405], [1.921, 7.702, 24.398], [1.921, 3.848, 24.398], [5.775, 7.702, 24.398], [5.775, 3.848, 24.398]]}}], "notes_on_the_results": {"notes": ["in cell 1 the two interfaces together are rich in the semiconductor's anions, as the search could choose among a face's endings and add atoms; a real contact with fewer to draw on could have another barrier", "the search could add or remove atoms at the chemical potentials given, as if from a reservoir, and the interface energy includes what that gained; had the two crystals been their only source, with pure elements left over, the same cells would give 1.10 J/m², or less if those elements reacted in turn"]}, "run_times": ["structure search with the learned potential PET-MAD, 2 runs (132 to 150 atoms): 975 to 1,167 s each on 16 vCPUs (AMD EPYC).", "r²SCAN relaxation in our DFT code (132 atoms): 67 s on 16 vCPUs (AMD EPYC).", "r²SCAN single point in our DFT code (132 atoms): 441 s on 16 vCPUs (AMD EPYC)."]}